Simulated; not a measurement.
{"formula": "LiVO2(IO3)2", "space_group": "P2_1/c", "property": "effective masses", "method": {"name": "r²SCAN without spin–orbit coupling or phonons, as the bare bands' conductivity masses, averaged over each edge's carriers at 300 K", "program": "The DFT code and BoltzTraP2 26.3.1"}, "notes": ["A carrier's mass is the harmonic mean over directions.", "The distance to the next band is the least at one k-point, among the states within 0.1 eV of the edge.", "Coordinates of k are in the reciprocal axes of the conventional cell.", "The remaining notes are on the crystal's structure and ground state.", "In a chromate or an alkali metal's vanadate, the gap in r²SCAN can be too wide, as four were by 15 to 23% in our tests."], "caution": "Some of these results are doubtful; see the notes after them.", "structure": {"cell": {"a": 10.007, "b": 5.183, "c": 13.721, "beta": 118.45}, "sites": [["Li", "4e", 0.2388, 0.2345, 0.4349], ["V", "4e", 0.2684, 0.7224, 0.0498], ["I", "4e", 0.0735, 0.1852, 0.1681], ["I", "4e", 0.4174, 0.7033, 0.329], ["O", "4e", 0.0793, 0.0687, 0.2932], ["O", "4e", 0.1167, 0.5545, 0.4341], ["O", "4e", 0.1533, 0.0172, 0.529], ["O", "4e", 0.1877, 0.5744, 0.6567], ["O", "4e", 0.3079, 0.0769, 0.8249], ["O", "4e", 0.3613, 0.6208, 0.9855], ["O", "4e", 0.3921, 0.0941, 0.0779], ["O", "4e", 0.4258, 0.6329, 0.1983]], "relaxed_in": "r²SCAN", "starting_structure": "a measured one from the Crystallography Open Database"}, "values": {"electron_mass_mₑ": 3.9, "electron_masses_by_direction_mₑ": {"at 21° from [101]": 1.7, "along [10−1]": 7.0, "along b": 20}, "electron_density_of_states_mass_mₑ": 5.9, "effective_density_of_conduction_states_at_300_K_per_cm3": 3.6e+20, "conduction_bottom_at": "Γ", "distance_to_the_next_conduction_band_eV": 0.0, "hole_mass_mₑ": 6.7, "hole_masses_by_direction_mₑ": {"along b": 5.3, "at 15° from a": 5.5, "at 15° from the normal to the ab plane": 13}, "hole_density_of_states_mass_mₑ": 6.8, "effective_density_of_valence_states_at_300_K_per_cm3": 4.5e+20, "valence_top_at": "zone-boundary point k = (0.5, 0, 0)", "distance_to_the_next_valence_band_eV": 0.0}, "ground_state": {"method": "r²SCAN", "program": "dft", "energy_above_hull_meV_per_atom": 0, "magnetic_order": "none"}, "notes_on_the_results": {"on_the_method": {"known_error": "We have no test on bands as narrow as its electrons' and holes', whose masses depend strongly on the functional, and whose real carriers often hop as small polarons."}}, "run_times": {"this_property": ["r²SCAN single point with band energies, 7 runs (48 atoms, 18 k-points): from 18 s (bands at 1 k-point) to 5.2 min (bands at 320 k-points) on 16 vCPUs (Intel Xeon), summing to 15 min.", "BoltzTraP2, band interpolation and Boltzmann transport (48 atoms, 18 bands, 491 irreducible k-points): 19 s on 4 vCPUs (AMD EPYC).", "Together these used 4.1 vCPU-hours."]}}